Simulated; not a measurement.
{"material": "amorphous Ga₂₈Si₂₀Ge₈Se₄₄", "nominal_atomic_percent": {"Ga": 28.0, "Ge": 8.0, "Se": 44.0, "Si": 20.0}, "how_its_cells_were_made": "A learned potential (a NEP) cooled 6 melts of about 100 atoms (starting temperature 1200 K) at 0.7 K/ps, under 0.3 GPa, and another, PET-MAD, annealed them. VASP, in r²SCAN+rVV10 without spin, then relaxed each glass's atoms and volume at 0 K. The melts were cooled under a load, which was chosen to bring six trial glasses near their measured densities. So fast a quench leaves more disorder than a real glass has, and the composition may really crystallise or unmix.", "cell": "Number 5 of 6. One cell's values scatter about the glass's.", "atoms_in_the_cell": {"Ga": 28, "Ge": 8, "Se": 44, "Si": 20}, "structure": {"method": "A learned potential's quench, last relaxed in r²SCAN+rVV10 by our DFT code.", "cubic_cell_side_angstrom": 13.596, "positions_angstrom": {"Ga": [[2.93, 6.99, 10.13], [5.63, 6.69, 3.32], [10.97, 0.86, 10.37], [4.06, 4.2, 0.06], [1.29, 8.72, 0.04], [10.03, 9.49, 9.13], [0.38, 1.72, 10.32], [2.82, 10.07, 8.22], [7.74, 9.79, 3.34], [10.32, 1.33, 3.61], [12.95, 8.27, 9.42], [2.34, 1.53, 2.32], [3.83, 10.61, 11.84], [11.67, 8.9, 4.53], [6.67, 8.15, 11.24], [3.64, 0.7, 7.59], [11.73, 1.44, 13.56], [8.5, 13.33, 7.45], [12.1, 1.39, 7.08], [10.0, 9.3, 13.13], [4.61, 13.07, 9.41], [1.82, 5.34, 2.75], [11.8, 4.89, 5.58], [6.11, 11.15, 9.08], [11.6, 10.9, 12.3], [4.24, 3.6, 5.46], [3.78, 0.7, 12.72], [9.27, 6.17, 3.7]], "Ge": [[5.26, 7.2, 9.4], [11.44, 6.26, 2.68], [11.37, 7.72, 0.8], [6.34, 5.78, 7.62], [9.43, 5.08, 5.85], [8.76, 6.54, 7.71], [9.96, 0.98, 5.96], [0.41, 4.8, 0.76]], "Se": [[3.25, 8.31, 12.25], [6.82, 7.64, 13.59], [9.16, 5.04, 9.65], [6.12, 4.2, 12.39], [4.7, 5.96, 5.67], [0.41, 10.91, 12.67], [6.89, 3.26, 3.14], [6.24, 10.56, 11.48], [1.53, 8.05, 8.34], [12.78, 0.02, 8.94], [8.33, 10.91, 7.96], [2.48, 10.98, 5.88], [11.14, 13.06, 2.32], [10.62, 13.13, 12.33], [5.6, 0.57, 11.27], [8.65, 1.09, 9.64], [9.25, 8.49, 4.68], [3.03, 3.15, 7.78], [12.96, 6.36, 11.07], [3.41, 13.21, 3.46], [3.47, 12.03, 0.26], [8.36, 10.46, 0.99], [11.23, 7.85, 7.83], [5.07, 9.19, 7.9], [0.33, 0.25, 5.22], [5.53, 9.04, 3.57], [1.46, 6.79, 4.62], [2.17, 9.22, 2.2], [3.84, 6.08, 1.67], [9.62, 5.01, 12.98], [9.14, 8.27, 11.02], [12.13, 10.79, 5.98], [2.23, 3.23, 4.1], [11.95, 2.83, 11.28], [2.57, 11.65, 10.03], [4.4, 2.0, 1.12], [12.04, 9.86, 2.21], [7.94, 12.07, 4.05], [7.78, 0.44, 0.88], [12.11, 10.51, 9.9], [12.66, 3.72, 7.65], [12.25, 2.96, 3.83], [6.04, 3.37, 8.62], [6.15, 0.25, 6.47]], "Si": [[2.62, 13.37, 5.57], [0.32, 11.52, 4.9], [0.52, 0.97, 0.66], [8.64, 2.96, 6.32], [10.18, 3.2, 0.73], [0.58, 10.77, 2.59], [7.44, 5.47, 0.14], [8.64, 2.17, 2.13], [1.03, 3.51, 8.88], [1.12, 12.27, 0.8], [1.87, 3.92, 12.62], [8.4, 3.21, 8.61], [1.65, 1.58, 12.3], [12.8, 6.78, 4.55], [7.42, 5.39, 2.48], [1.42, 5.17, 10.62], [8.94, 12.46, 2.06], [11.95, 4.16, 1.86], [13.36, 6.92, 13.37], [6.31, 2.53, 6.35]]}}, "density": {"method": "The volume that VASP's r²SCAN+rVV10 gave after the learned potential's quench.", "known_error": "It was about 4% under the measured density in 32 chalcogenide glasses and films.", "g_per_cm3": 4.34}, "thermal_conductivity": {"method": "Calculated by the harmonic theory of Allen and Feldman, in r²SCAN+rVV10 without spin, by our plane-wave PAW DFT code. That relaxed the cell's atoms again at its volume, to 0.003 eV/Å, and found its force constants by perturbation theory, at 420 eV and Γ. They were interpolated to 4×4×4 wavevectors, with the long-ranged forces of the Born charges. A mode's diffusivity sums its couplings to the others by the heat flux, and we gave that sum's delta function a Gaussian's standard deviation of 0.54 meV, which is four spacings of the lower half of the modes. The modes have Bose–Einstein statistics, and the structure is frozen at every temperature. Anharmonicity, the long free paths of sound waves, any electrons' heat and a film's interfaces are left out.", "known_error": "It usually reads low, and it failed its check on changes. For about 35 chalcogenide glasses and films at room temperature, it gave a median of about 0.75 of the measured value, and 0.6 to 1.15 for eight in ten. Most bulk selenides read about 0.7, as did Ge₂Sb₂Te₅, the best-measured film, while one laboratory's films and two Te-rich glasses mostly read high. It followed the changes among bulk Ge–Ga–Se glasses, but among like tellurides it did worse than assuming none. Other temperatures are unchecked, and many such glasses soften or crystallise below 600 K.", "at_300_k_w_per_m_k": 0.235, "along_x_y_and_z_at_300_k_w_per_m_k": [0.239, 0.237, 0.231], "by_temperature_w_per_m_k": {"100 K": 0.199, "150 K": 0.219, "200 K": 0.228, "250 K": 0.233, "300 K": 0.235, "400 K": 0.238, "500 K": 0.239, "600 K": 0.24}}, "dielectric_response": {"method": "Perturbation theory in r²SCAN+rVV10 by our DFT code, on one shifted k-point, with the ions' part from the harmonic modes at Γ. One soft mode can dominate that part in a cell.", "known_error": "These weren't checked against measurements, and defect levels in a quenched cell's gap can inflate them. In 99 chalcogenide cells the electronic constant was a median 6% above that of a method in VASP, and the static one 9%. In this cell, the program warned that the k-points may be too few for this response.", "electronic_dielectric_constant": 8.99, "static_dielectric_constant": 13.6, "mean_born_charges_e": {"Ga": 2.19, "Ge": 0.24, "Se": -1.89, "Si": 1.0}}, "run_times": ["r²SCAN+rVV10 relaxation, perturbation theory with a field and Allen–Feldman sums in our DFT code (100 atoms): 2,457 s on 16 vCPUs (AMD EPYC)."]}